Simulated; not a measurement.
{"formula": "Rb3NpPu3S8", "space_group": "R-3m", "property": "effective masses", "method": {"name": "r²SCAN+rVV10 without spin–orbit coupling or phonons, as the bare bands' conductivity masses, averaged over each edge's carriers at 300 K", "program": "The DFT code and BoltzTraP2 26.3.1", "known_error": "We have no test on magnets or on bands as narrow as its electrons', whose masses depend strongly on the functional, and whose real carriers often hop as small polarons."}, "notes": ["A carrier's mass is the harmonic mean over directions.", "The distance to the next band is the least at one k-point, among the states within 0.1 eV of the edge.", "A density-of-states mass is that of one band with both spins which would hold as many carriers.", "The moments are held in their order, which a real crystal may have lost at 300 K. Another order, even of nearly the same energy, can halve or double a heavy mass.", "Values are capped at 50 mₑ. A heavier mass is only rough, and the interpolation's noise can make it far too light.", "In reality an actinide's 5f bands are much changed by spin–orbit coupling and by correlation, which are left out, so the figures for any edge that is made of them are only a rough guide.", "Coordinates of k are in the reciprocal axes of the conventional cell.", "The remaining notes are on the crystal's structure and ground state.", "A partly filled 5f shell has several states in r²SCAN, and a calculation can end in one that is up to 0.1 eV per atom above the lowest, with another gap and another ranking of the magnetic orders.", "The ground state's moments on neptunium and plutonium are the spins alone, without the orbital moments that spin–orbit coupling brings. The real moments on neptunium and plutonium, and their order, may be quite different, or they may vanish.", "r²SCAN puts the filled 5f levels of neptunium and plutonium too high and the empty ones too low, so the real gap may be much wider than r²SCAN's.", "With spin–orbit coupling a gap in r²SCAN+rVV10 is usually too narrow, so it needn't be nearer the real one than the gap without.", "r²SCAN+rVV10 can choose the wrong magnetic order, or give one to a crystal that really has none."], "caution": "Some of these results are doubtful; see the notes after them.", "structure": {"cell": {"a": 8.229, "c": 22.963}, "sites": [["Rb", "9d", 0.5, 0, 0.5], ["Np", "3a", 0, 0, 0], ["Pu", "9e", 0.5, 0, 0], ["S", "6c", 0, 0, 0.269], ["S", "18h", 0.1617, 0.8383, 0.0627]], "relaxed_in": "r²SCAN+rVV10", "starting_structure": "a calculated one from the Alexandria database"}, "values": {"electron_mass_mₑ": 3.6, "electron_masses_by_direction_mₑ": {"in the ab plane": 2.4, "along c": "over 50"}, "electron_density_of_states_mass_mₑ": 6.2, "effective_density_of_conduction_states_at_300_K_per_cm3": 3.9e+20, "conduction_bottom_at": "zone-boundary point k = (0, 0.5, 1)", "distance_to_the_next_conduction_band_of_its_spin_eV": 0.03, "distance_to_the_conduction_bottom_of_the_other_spin_eV": 0.9, "hole_mass_mₑ": 2.9, "hole_masses_by_direction_mₑ": {"in the ab plane": 1.9, "along c": "over 50"}, "hole_density_of_states_mass_mₑ": 2.0, "effective_density_of_valence_states_at_300_K_per_cm3": 7.2e+19, "valence_top_at": "Γ", "distance_to_the_next_valence_band_of_its_spin_eV": 0.0, "distance_to_the_valence_top_of_the_other_spin_eV": 1.85}, "ground_state": {"method": "r²SCAN+rVV10", "program": "dft", "energy_above_hull_meV_per_atom": 0, "magnetic_order": "ferromagnetic", "kind_of_order_is_decided_in_this_method": false}, "notes_on_the_results": {"notes": ["Spin–orbit coupling, which is left out, takes much of r²SCAN+rVV10's gap, so the real masses may be far from these, and even several times lighter.", "Electrons, whose edge lies at the zone-boundary point k = (0, 0.5, 1): 2.42 mₑ in the ab plane and 310 along c, with a harmonic mean of 3.61. Their density-of-states mass, that of one band with both spins which would hold as many carriers as all their valleys do, is 6.19 mₑ. At the edge's own wavevector, the next band of its spin lies 0.27 eV higher. Among the states within 0.1 eV of the edge, that vertical distance falls to about 0.03 eV. The other spin's edge lies about 0.90 eV higher.", "Holes, whose edge lies at Γ: 1.93 mₑ in the ab plane and 89 along c, with a harmonic mean of 2.86. Their density-of-states mass, that of one band with both spins which would hold as many carriers as all their valleys do, is 2.03 mₑ. At the edge's own wavevector, the next band of its spin lies 0.07 eV lower. Among the states within 0.1 eV of the edge, that vertical distance falls to zero. The other spin's edge lies about 1.85 eV lower.", "The gap of these bands, 0.40 eV, is well under HSE06's, 1.83, so their edges may be other states than the real ones, or have other shapes.", "The remaining notes are on the crystal's structure and ground state.", "The magnetic order is undecided, since the lowest states are too close to rank with confidence."]}, "run_times": {"this_property": ["r²SCAN+rVV10 single point with band energies, 5 runs (15 atoms, 100 k-points, spin-polarised): from 86 s (bands at 19 k-points) to 5.6 min (bands at 320 k-points) on 16 vCPUs (Intel Xeon), summing to 17 min.", "BoltzTraP2, band interpolation and Boltzmann transport (15 atoms, 15 bands, 376 irreducible k-points): 5 s on 4 vCPUs (AMD EPYC).", "Together these used 4.6 vCPU-hours."]}}